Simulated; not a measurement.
{"formula": "Ga2O3", "space_group": "C2/m", "property": "the gap in a hybrid made for molecules, with unscreened exchange at long range", "method": {"name": "a long-range corrected hybrid, starting from the crystal as relaxed in r²SCAN", "program": "dft", "settings": {"hybrid": "CAM-B3LYP"}, "run_in": "CAM-B3LYP", "as_run": ["The DFT code calculated the crystal as relaxed in r²SCAN, with no atom moved, in CAM-B3LYP, which has 19% exact exchange at short range and 65% at long range, with parameters fitted to molecules."], "in_general": "CAM-B3LYP (Yanai et al., 2004) and LC-ωPBE (Vydrov and Scuseria, 2006) lack a crystal's screening. Spin–orbit coupling and zero-point motion are left out. Allowing for those, in our tests CAM-B3LYP's gaps were 1 to 3 eV too wide in semiconductors and main-group oxides, and LC-ωPBE's 4 to 5, reaching 5 and 7 with partly filled d shells. CAM-B3LYP was within about 1 eV in alkali halides and alkaline-earth fluorides. The DFT code gives the levels and the moments. Our own scripts find the band edges, taking levels between the k-mesh's points from a like hybrid of shorter range."}, "notes": ["The DFT code calculated the crystal as relaxed in r²SCAN, with no atom moved, in CAM-B3LYP, which has 19% exact exchange at short range and 65% at long range, with parameters fitted to molecules."], "values": {"band_gap_by_CAM-B3LYP_in_eV": 7.38}, "structure": {"cell": {"a": 12.257, "b": 3.039, "c": 5.808, "beta": 103.8}, "sites": [["Ga", "4i", 0.0905, 0, 0.2948], ["Ga", "4i", 0.3413, 0, 0.1855], ["O", "4i", 0.1642, 0, 0.6091], ["O", "4i", 0.1733, 0, 0.0635], ["O", "4i", 0.4963, 0, 0.7562]], "relaxed_in": "r²SCAN", "starting_structure": "a measured one from the Crystallography Open Database"}, "notes_on_the_results": {"notes": ["Band gap (CAM-B3LYP): 7.38 eV, direct, at Γ. r²SCAN's own gap is 3.02 eV, from a point near k = (1, 0.1, −0.5) to Γ, and its least direct gap is 3.05 eV. Here k is in the reciprocal axes of the conventional cell."]}, "run_times": {"this_calculation": ["CAM-B3LYP single point (10 atoms, 72 k-points): 14 s on 16 vCPUs (AMD EPYC).", "The DFT code, double-range-separated hybrid single point with band energies (10 atoms, 72 k-points, bands at 5 k-points): 45 s on 16 vCPUs (Intel Xeon).", "Together these used 16 vCPU-minutes."]}}